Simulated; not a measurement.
{"formula": "LaEuRu4Si4", "space_group": "P4/mmm", "property": "Bader charges", "method": {"name": "r²SCAN, with Bader's analysis of the density", "program": "our DFT code", "known_error": "In our tests on over 100 crystals, our DFT code's and VASP's mean charges of an element differed by 0.01 e in the median, and by about 0.3 e at most, in perchlorates, where our DFT code's match a calculation with all the electrons."}, "notes": ["A Bader charge is not an oxidation state: in a salt it's usually smaller, and in an alloy it also counts how the atoms share the space.", "Our own script averages the atoms' charges, and gives any maximum of the density on a bond between two like atoms of a non-metal or metalloid to those atoms.", "Electrons between the atoms, as in an electride, count as an atom's unless the density has a maximum there.", "The remaining notes are on the crystal's structure and ground state.", "r²SCAN puts Eu's filled 4f levels too high, which narrows the gap of a compound of divalent Eu or closes it, and its volume can be 5% too small. It also binds trivalent Eu too weakly, by about 0.6 eV for each Eu atom beyond its usual error, in our test against measurement.", "r²SCAN can choose the wrong magnetic order in a metal."], "caution": "The crystal's structure or ground state is in some doubt; see the notes after the results.", "values": {"mean_charges_e": {"La": 1.6, "Eu": 1.43, "Ru": -1.01, "Si": 0.25}, "mean_basin_volumes_Å3": {"La": 20.4, "Eu": 18.1, "Ru": 19.6, "Si": 14.9}}, "structure": {"cell": {"a": 4.219, "c": 9.921}, "sites": [["La", "1a", 0, 0, 0], ["Eu", "1d", 0.5, 0.5, 0.5], ["Ru", "4i", 0, 0.5, 0.2513], ["Si", "2g", 0, 0, 0.3612], ["Si", "2h", 0.5, 0.5, 0.143]], "relaxed_in": "r²SCAN", "starting_structure": "a guess, made by putting other elements into another crystal's structure, and relaxing or resizing it with learned potentials"}, "ground_state": {"method": "r²SCAN", "program": "our DFT code", "energy_above_hull_meV_per_atom": 3, "magnetic_order": "ferromagnetic", "kind_of_order_is_decided_in_this_method": false}, "notes_on_the_results": {"notes": ["The remaining notes are on the crystal's structure and ground state.", "The magnetic order is undecided, since the lowest states are too close to rank with confidence."]}, "run_times": {"this_property": ["Our DFT code, r²SCAN single point with Bader charges (10 atoms, 576 k-points, spin-polarised): 62 s on 16 vCPUs (Intel Xeon)."]}}